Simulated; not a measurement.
{"formula": "Mg4Pt3Au", "space_group": "P4/mmm", "property": "Mössbauer parameters", "of": {"nucleus": "197Au"}, "method": {"name": "r²SCAN", "program": "dft", "known_error": "Those of linear gold(I) were 11 to 38% too small, and those of square-planar gold(III) up to 1.9 mm/s off, most of all where the measured one is near zero."}, "notes": ["Spin–orbit coupling is left out, which can move the gradients at and beside Pt and Au. In our tests it moved some heavy elements' by next to nothing, and Bi's in Bi₂Se₃ by over half.", "The line was fitted to shifts from −1.47 to +2.45 mm/s, so one outside that range may be further off."], "structure": {"cell": {"a": 3.018, "c": 14.001}, "sites": [["Mg", "2g", 0, 0, 0.1217], ["Mg", "2g", 0, 0, 0.3648], ["Pt", "1c", 0.5, 0.5, 0], ["Pt", "2h", 0.5, 0.5, 0.2449], ["Au", "1d", 0.5, 0.5, 0.5]], "relaxed_in": "r²SCAN", "starting_structure": "a guess, made by putting other elements into another crystal's structure, and relaxing or resizing it with learned potentials"}, "values": {"sites": {"Au": {"isomer_shift_mm_per_s": null, "quadrupole_splitting_mm_per_s": 1.06, "Vzz_1e21_V_per_m2": 9.97, "asymmetry": 0, "Vzz_axis": "along c"}}}, "ground_state": {"method": "r²SCAN", "program": "dft", "energy_above_hull_meV_per_atom": 7, "magnetic_order": "none"}, "notes_on_the_results": {"notes": ["The parameters are for atoms at rest. Velocities are for the γ ray of 77.3 keV. The splitting has the sign of eQVzz, for the ground level's tabulated quadrupole moment Q of +547 mb (Stone, IAEA, INDC(NDS)-0833, 2021).", "At Au the isomer shift comes out as +4.25 mm/s.", "By Löwdin's projections in the DFT code, Au's d orbitals hold 9.82 electrons, and dxy + dx²−y² − (dxz + dyz)/2 − dz² is −0.01, with z along the axis of Vzz. These counts move charge from anions to cations, so they compare only between sites with like neighbours, and to about 0.03 electron. A positive imbalance makes Vzz more positive, but uneven p orbitals, which aren't counted, often outweigh it.", "The isomer shift is against a source in Pt, from the density at the nucleus by a straight line that is fitted to the measured shifts of 12 sites. It misses those by nearly a fifth of their range, so the shift isn't given as a value."]}, "run_times": {"this_property": ["r²SCAN single point with electric field gradients (8 atoms, 2,888 k-points): 68 s on 4 vCPUs (Intel Xeon).", "r²SCAN single point with electric field gradients on a coarser k-mesh as a check (8 atoms, 1,452 k-points): 69 s on 4 vCPUs (Intel Xeon).", "r²SCAN single point (8 atoms, 676 k-points): 19 s on 4 vCPUs (AMD EPYC).", "Together these used 10 vCPU-minutes."]}}